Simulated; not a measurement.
{"film": "amorphous In–Ga–Zn oxide (In:Ga:Zn = 5:1:6)", "defect": "one added H", "method": "Plane-wave PAW DFT in VASP 6.6.1, with the potentials In_d, Ga_d_GW, Zn, O and H, at 450 eV, in a periodic amorphous cell of about 72 metal atoms, made self-consistent at the one k-point (¼, ¼, ¼). Each run begins with a rough one in PBEsol, which in a charged cell gives a BRMIX warning, as it starts from neutral atoms. Every run is a single point at a structure that r²SCAN relaxed in our DFT code, in a cell that a learned potential had quenched. A defect's structure is a minimum from a search about one site. It needn't be the lowest there, nor its charge the stable one. The cell has one defect for about 100 O, and a uniform background cancels any charge. Its O are matched to the perfect film's by the least movement, which also names any vacant site, and a distance from the defect is from the nearest of that site and its H. r²SCAN and LAK are meta-GGAs, and HSE06 is a screened hybrid. A shift is a core electron's binding energy, as XPS sees it, less its element's mean in the perfect cell. An initial-state shift has no hole, and is that of the depth of r²SCAN's 1s level, for the metals too. A shift with the hole comes from the cost in total energy of taking an electron from one atom's O 1s, In 3d, Ga 2p or Zn 2p shell and out of the cell, while the valence electrons relax, without spin, and the atoms and the other core electrons are held. That cost less the 1s level's depth is set against its mean over eight O, or two atoms of that metal, drawn at random from the perfect cell, and the difference is added to the initial-state shift. A defect's cell is aligned with the perfect one on the levels of the half of the atoms that lie furthest from the defect. The atoms described are any hydroxyl's O, the nearest metal to any H on metal and, where electrons are trapped, the nearby metal or pair of metals whose spheres gain most s electrons in r²SCAN. Beside an H, those must also match the metals that hold the electrons in our DFT code. If that leaves no O or no metal, the most changed one is added, which is that within 4 Å whose 1s level the defect moves most, up or down. In, Ga and Zn count as bonded to O within 2.65, 2.35 and 2.5 Å, and to H within 2.45, 2.2 and 2.25, and H to O within 1.3.", "film's_making": "The film is modelled by 7 cubic, periodic and stoichiometric cells of 162 atoms, with no surface and no hydrogen of their own. A learned potential cooled each from a melt, at 10 K/ps from 1,900 to 700 K, at no pressure. 1 more of this film's cells was dropped for beginning to crystallise. r²SCAN relaxed the cells to zero pressure, though a cube keeps a shear stress of about 1 GPa, and aged them: it put a vacancy (neutral, and +2) or a proton at each O, or a hydride beside each metal atom, relaxed, undid that and relaxed again, and kept any form that was over 0.04 eV lower with no O–O or metal–metal bond. A wider search can still find lower ones. A sputtered or ALD film isn't made so, and its structure may differ.", "known_errors": "An initial-state shift can have the wrong sign beside a defect: in our first 450 or so defects, r²SCAN's hole added 0.4 to 1.0 eV at a hydroxyl, and took 0.3 to 1.0 eV from a metal with trapped electrons, 0.2 ± 0.1 from a hydride's metal and 0.1 ± 0.2 from an O beside a vacancy. Beside a charged defect that was alone, with no free carriers, the shifts would be roughly 0.2 eV higher for each positive charge and lower for each negative one, which can be 100% of them, and that isn't added. The few drawn atoms leave the zero of the shifts with a hole unsure by about 0.04 eV, or 8% of a shift of 0.5 eV. In five defects' cells, a cutoff of 600 eV or four k-points moved r²SCAN's shifts by at most 0.01 eV, or 2% of their mean size. Between gases, such shifts were within about 5% of those of PySCF with all electrons, though each metal had only two or three gases. No larger cell was tried, and no second code has repeated a film.", "lab_check": "Against hydroxyls' measured O 1s shifts in eight crystalline hydroxides and oxyhydroxides, r²SCAN's were 14% (0.16 eV) off on average, mostly too small, which passes our bar of 25%. LAK's and HSE06's were 12% off. In amorphous InGaZnO₄, ZnGa₂O₄ and ZnAl₂O₄, seven separations of O 1s from a metal's line, less the same in that metal's own oxide, were 92% (0.23 eV) off in r²SCAN, which misses that bar, though the sources themselves scatter by 0.1 to 0.3 eV. The shifts of metal–metal bonds in GaSe and InSe had the right sign and were 33% too small, but are too few for a test. No shift at a vacancy or a hydride was checked.", "series": "XPS shifts: added H atoms in amorphous In–Ga–Zn oxide (In:Ga:Zn = 5:1:6)", "cell": {"name": "cell 4, site 81", "atoms_with_no_defect": "In30 Ga6 Zn36 O90", "side_Å": 12.75, "film's_density_g/cm³": 6.14}, "charge": "−1", "hydrogen_is": "a hydroxyl", "atoms_within_4_Å_of_the_defect_or_described_below,_by_their_numbers_in_this_cell,_xyz_in_Å": "H 162: 0.00 0.00 0.00; O 81: 0.42 0.48 0.79; O 82: -0.85 -0.76 -1.01; Zn 62: -1.17 0.18 2.00; O 147: -0.54 2.10 -1.30; In 1: 1.65 -1.02 1.75; In 20: 1.25 1.32 -2.09; O 110: 1.92 -0.77 -2.04; Zn 43: -0.62 2.77 0.62; In 12: -2.09 0.80 -1.92; O 93: -0.06 -2.24 1.95; In 14: 0.05 -1.68 -2.59; O 97: -2.75 -0.73 1.25; In 26: -2.42 -2.15 -0.42; Zn 64: 2.32 2.22 1.17; O 104: -1.90 2.13 1.95; O 148: 3.19 -1.32 0.34; O 101: -0.24 0.32 -3.51; O 105: 2.54 2.45 -0.81; O 121: 2.32 0.73 2.72; O 146: -0.39 -0.09 3.74; Zn 41: -3.44 1.18 1.03; O 158: -3.43 -0.81 -1.80; Zn 45: -1.53 -4.69 -0.88", "about_this_form": ["In r²SCAN this form's highest filled level lies over the conduction edge or within 0.3 eV of it, so in a larger cell the band may take its electrons.", "Its H is bonded as at charge +1, and metals nearby trap the two further electrons. Except in Ga-rich films with no In, such forms nearly always lie over their site's form at +1 in HSE06, even with the Fermi level at the conduction edge."], "atoms": [{"line": "O 1s of atom 81", "is": "a hydroxyl's O", "neighbours_(and_how_many_O_each_metal_has)": "Zn at 2.03 Å (4 O), In at 2.16 Å (5 O); H at 1.018 Å", "from_the_defect_Å": 1.02, "in_the_perfect_film": "Zn at 2.02 Å (4 O), In at 2.14 Å (5 O), Zn at 2.24 Å (5 O), In at 2.36 Å (6 O)", "moved_from_there_Å": 0.31, "initial-state_shift_in_r²SCAN_eV": 0.32, "of_which_the_change_from_the_perfect_film_eV": 0.49, "shift_with_the_hole_eV": {"r²SCAN": 0.82, "LAK": 0.92, "HSE06": 0.82}}, {"line": "In 3d of atom 26", "is": "a metal with a share of the trapped electrons", "neighbours": "O at 2.17, 2.18, 2.21 and 2.52 Å; nearest metal Zn at 2.73 Å", "from_the_defect_Å": 3.26, "in_the_perfect_film": "O at 2.03, 2.11, 2.12, 2.22 and 2.24 Å; nearest metal Zn at 2.88 Å", "moved_from_there_Å": 0.45, "s_electrons_gained_in_r²SCAN": 0.15, "initial-state_shift_in_r²SCAN_eV": -0.06, "of_which_the_change_from_the_perfect_film_eV": -0.01, "shift_with_the_hole_eV": {"r²SCAN": -0.64, "LAK": -0.64, "HSE06": -0.72}}, {"line": "Zn 2p of atom 45", "is": "a metal with a share of the trapped electrons", "neighbours": "O at 1.97, 2.04 and 2.05 Å; nearest metal In at 2.73 Å", "from_the_defect_Å": 5.01, "in_the_perfect_film": "O at 1.92, 1.94, 2.00 and 2.03 Å; nearest metal Zn at 3.15 Å", "moved_from_there_Å": 0.35, "s_electrons_gained_in_r²SCAN": 0.05, "initial-state_shift_in_r²SCAN_eV": 0.34, "of_which_the_change_from_the_perfect_film_eV": 0.63, "shift_with_the_hole_eV": {"r²SCAN": -0.28, "LAK": -0.35, "HSE06": -0.33}}], "other_atoms_within_4_Å": {"columns": "the atom (and its neighbours), its distance from the defect in Å, its initial-state shift in r²SCAN, and the change in that from the perfect film, in eV", "rows": ["O 82 (In3, was In2Zn) 1.52 -0.39 -0.34", "Zn 62 (4 O) 2.33 0.16 0.01", "O 147 (In2Zn2) 2.53 0.05 0.01", "In 1 (5 O) 2.61 0.51 0.22", "In 20 (6 O) 2.77 0.23 0.06", "O 110 (In4) 2.91 -0.12 -0.10", "Zn 43 (4 O) 2.91 -0.09 0.02", "In 12 (6 O, was 5 O) 2.95 -0.10 -0.07", "O 93 (In3) 2.97 0.02 0.03", "In 14 (5 O) 3.09 0.03 0.14", "O 97 (InZn3) 3.11 0.19 -0.10", "Zn 64 (4 O, was 5 O) 3.42 0.40 0.30", "O 104 (Zn4) 3.45 0.08 -0.01", "O 148 (In2Zn2) 3.47 0.34 0.14", "O 101 (In4Ga, was In3Ga) 3.53 -0.18 -0.27", "O 105 (InGaZn) 3.62 0.05 0.13", "O 121 (InZn3) 3.65 0.26 0.13", "O 146 (InZn3) 3.76 0.22 -0.07", "Zn 41 (4 O) 3.78 -0.03 0.12", "O 158 (In2Zn) 3.96 -0.58 -0.41"]}, "initial-state_shifts_in_r²SCAN_of_the_cell's_89_O_other_than_a_hydroxyl's": {"mean_change_from_the_perfect_film_of_the_12_within_4_Å_eV": -0.07, "greatest_eV": {"here": 0.93, "at_the_same_sites_in_the_perfect_film": 1.01}, "number_over_+0.8_eV": {"here": 2, "at_the_same_sites_in_the_perfect_film": 1}}, "rough_addition_to_the_shifts_beside_the_defect_if_it_were_alone,_with_no_background_or_free_carriers,_as_a_point_charge_in_the_film's_calculated_static_permittivity_eV": -0.2, "mean_seconds_for_one_hole_on_16_vCPUs,_with_the_last_two_starting_from_r²SCAN's_orbitals": {"the start in PBEsol": 258, "r²SCAN": 442, "LAK": 625, "HSE06": 2734}, "run_times": ["r²SCAN ground state, with core levels and field gradients, in VASP, 2 runs (162 to 163 atoms): 558 to 698 s each on 16 vCPUs (AMD EPYC).", "single points with a core hole in r²SCAN, then LAK, then HSE06, in VASP, 3 runs (163 atoms): 3,561 to 4,413 s each on 16 vCPUs (AMD EPYC).", "LAK ground state, with core levels and field gradients, in VASP (163 atoms): 623 s on 16 vCPUs (Intel Xeon).", "HSE06 ground state, with core levels and field gradients, in VASP (163 atoms): 3,100 s on 16 vCPUs (AMD EPYC)."]}